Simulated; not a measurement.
{"formula": "FrNpBr6", "space_group": "R-3m", "property": "orbital make-up of the electronic states", "method": {"name": "r²SCAN+U (U = 1 eV on Np), with Löwdin's projections of the states", "program": "dft", "known_error": "We haven't tested it with a U on an f shell, and without a U another choice of orbitals often changes a share by 10 to 60% of itself, and typically moves a centre by 0.1 eV, or by 0.3 for an early metal's d and 0.7 for a metal's p."}, "notes": ["The DFT code projects the states on free atoms' orbitals, made orthogonal by Löwdin's method, and our own script averages over energy, so counts and shares are approximate.", "A shell's centre is the mean energy of the middle 80% of its filled states, over all its element's atoms, and its marks are the means around their 10% and 90% points. Its count includes its share of the bonds, so a formally empty shell has one too.", "Energies are from the valence-band top, and states are counted down to −12 eV, or −17 for Np 6d and Br 4p. A shell may have gaps between its marks, so its centre is a mean and needn't be a level. Weight in a distant band can pull a mark far out, and the centre too.", "The U lowers the filled states of the shell that it acts on and raises the empty ones, so these figures depend on its size.", "In reality the 5f states of Np are much changed by spin–orbit coupling and by correlation, which are left out, so their figures are only a rough guide.", "The shares of the highest filled and the lowest empty state are means over any states that are degenerate with them. Those within 0.3 eV can differ, since a flatter band nearby can outweigh that state.", "The rest of the states lies in shells that aren't named, such as most elements' outer s, or in no orbital, as between the atoms. Most metals' empty p shells aren't projected on, so their neighbours' counts and shares take in part of that weight.", "The d shell of Np is wide enough to take in part of the neighbours' states, so its weight in the filled states can be too high.", "These states are calculated without spin–orbit coupling, which would split Br 4p.", "The remaining notes are on the crystal's structure and ground state.", "Nearly all the compounds of Fr from which the hull is built are copies of like elements' compounds, so a missing competing phase is likelier than usual.", "The ground state's moments on neptunium are the spins alone, without the orbital moments that spin–orbit coupling brings. The real moments on neptunium, and their order, may be quite different, or they may vanish.", "r²SCAN+U can choose the wrong magnetic order, or give one to a crystal that really has none."], "caution": "The crystal's structure or ground state is in some doubt; see the notes after the results.", "structure": {"cell": {"a": 10.684, "c": 9.702}, "sites": [["Fr", "3a", 0, 0, 0], ["Np", "3b", 0, 0, 0.5], ["Br", "18h", 0.1184, 0.8816, 0.6612]], "relaxed_in": "r²SCAN+U (U = 1 eV on Np)", "starting_structure": "a guess, made by putting other elements into another crystal's structure, with its cell estimated from like compounds, by learned potentials and a fit to DFT's volumes"}, "values": {"filled_shells": {"Np 6d": {"electrons_per_atom": 2.4, "centre_eV": null, "lower_mark_eV": null, "upper_mark_eV": -1.7}, "Np 5f": {"electrons_per_atom": 3.8, "centre_eV": -1.38, "lower_mark_eV": -1.9, "upper_mark_eV": -0.5}, "Br 4p": {"electrons_per_atom": 5.2, "centre_eV": -1.43, "lower_mark_eV": -2.6, "upper_mark_eV": -0.5}}, "shares_within_0.3_eV_of_the_valence_band_top_percent": {"Br 4p": 88, "Np 5f": 12}, "shares_within_0.3_eV_of_the_conduction_band_bottom_percent": {"Np 5f": 56, "Br 4p": 42, "the rest": 2}, "shares_of_the_highest_filled_state_percent": {"Br 4p": 100}, "shares_of_the_lowest_empty_state_percent": {"Np 5f": 60, "Br 4p": 37, "the rest": 3}}, "ground_state": {"method": "r²SCAN+U", "program": "dft", "energy_above_hull_meV_per_atom": 68, "magnetic_order": "antiferromagnetic"}, "notes_on_the_results": {"notes": ["Part of Np 6d lies far down, among the s bands, which pull its lower mark down to −13.8 eV, and can pull its centre too, which comes out at −3.97 eV, so neither is given as a value.", "The remaining notes are on the crystal's structure and ground state.", "An order of the f orbitals strains the crystal by up to 0.8% and shifts atoms by up to 0.01 Å, which is averaged out in the structure that is given.", "The electrons with a U may settle in several states, and this is the lowest that a search found in this cell."]}, "run_times": {"this_property": ["r²SCAN+U single point with density of states (16 atoms, 60 k-points, 378-point k-mesh for the density of states, spin-polarised): 7.3 min on 16 vCPUs (Intel Xeon)."]}}